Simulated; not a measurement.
{"material": "amorphous Si₈₃Sr₁₇ oxynitride with 67% N", "nominal_atomic_percent": {"N": 38.74, "O": 19.08, "Si": 35.01, "Sr": 7.17}, "how_its_cells_were_made": "The learned potential PET-MAD-S 1.6 cooled 6 melts of about 98 atoms (starting temperature 3400 to 4300 K) at 75 to 94 K/ps, with its pressure corrected to DFT's, to 45% of their starting temperature, and then to 300 K in a few ps. VASP, in r²SCAN+rVV10 without spin, then relaxed each glass's atoms and volume at 0 K. Springs kept the hot anions from pairing. So fast a quench leaves more disorder than a real glass has, and the composition may really crystallise or unmix.", "cells": 6, "density": {"method": "The volume that VASP's r²SCAN+rVV10 gave after the learned potential's quench.", "known_error": "It was 4% from the measured density (root mean square) in 45 oxide glasses and dense films.", "g_per_cm3": 3.15}, "thermal_conductivity": {"method": "Calculated by the harmonic theory of Allen and Feldman, in r²SCAN+rVV10 without spin, by our plane-wave PAW DFT code. That relaxed each cell's atoms again at its volume, to 0.003 eV/Å, and found its force constants by perturbation theory, at 500 eV and Γ. They were interpolated to 4×4×4 wavevectors, with the long-ranged forces of the Born charges. A mode's diffusivity sums its couplings to the others by the heat flux, and we gave that sum's delta function a Gaussian's standard deviation of 1.6 to 1.7 meV, which is four spacings of the lower half of the modes. The modes have Bose–Einstein statistics, and the structure is frozen at every temperature. Anharmonicity, the long free paths of sound waves, any electrons' heat and a film's interfaces are left out.", "known_error": "It usually reads low, and it failed its check on films. For about 55 bulk oxide glasses at room temperature, it gave a median 0.8 of the measured value, and 0.65 to 1.1 for eight in ten. About a quarter of those were measured as diffusivities, which we multiplied by our own heat capacities. For 19 oxide and nitride films the median was 0.8 too, but that range was 0.5 to 1.6, and it predicted the changes between one laboratory's films no better than assuming none. In–Zn and In–Ga–Zn oxides read 0.45 to 0.75, and no oxide of Hf or Zr could be checked. Other temperatures are nearly unchecked, and the cold values can be much lower still, as Si₃N₄'s was at 100 K.", "numerical_tests": "In tests on three to fourteen oxide cells each, other k-points, a higher cutoff or HSE06 moved the value at 300 K by under 2%. Twice the atoms moved Al₂O₃'s by 2%, and SiO₂'s by −1 ± 8%. VASP's force constants, with our own sum, agreed within 3% in two cells.", "at_300_k_w_per_m_k": 0.906, "its_standard_error_over_the_cells": 0.01, "by_cell_at_300_k_w_per_m_k": {"1": 0.947, "2": 0.924, "3": 0.889, "4": 0.874, "5": 0.876, "6": 0.928}, "thermal_diffusivity_at_300_k_mm2_per_s": 0.474, "by_temperature_w_per_m_k": {"100 K": 0.369, "150 K": 0.564, "200 K": 0.712, "250 K": 0.822, "300 K": 0.906, "400 K": 1.02, "500 K": 1.09, "600 K": 1.14}}, "minimum_thermal_conductivity": {"method": "Cahill and Pohl's formula, for comparison, with the speeds of sound from Voigt's averages of VASP's r²SCAN+rVV10 elastic constants. For those a learned potential proposed how the ions follow a strain.", "known_error": "For about 75 oxides and nitrides, the value at 300 K was a median 1.0 times the measured one, and 0.7 to 1.6 for eight in ten. Such cells' Young's moduli average about a fifth under the measured ones, so the speeds are probably a tenth low.", "longitudinal_and_transverse_speeds_km_per_s": [7.35, 4.2], "at_300_k_w_per_m_k": 1.3, "at_high_temperature_w_per_m_k": 1.6}, "thermodynamics": {"method": "Our harmonic sums over the same r²SCAN+rVV10 modes of our DFT code, at constant volume.", "known_error": "They weren't checked against measurements. They leave out anharmonicity, expansion, the glass transition and the configurational entropy.", "heat_capacity_j_per_g_k": {"100 K": 0.199, "150 K": 0.323, "200 K": 0.433, "250 K": 0.527, "300 K": 0.607, "400 K": 0.726, "500 K": 0.804, "600 K": 0.857}, "vibrational_entropy_at_300_k_j_per_k_and_mole_of_atoms": 13.5, "zero_point_energy_mev_per_atom": 101.0}, "vibrations": {"method": "Our sums over the same harmonic r²SCAN+rVV10 modes and Allen–Feldman diffusivities of our DFT code, with the cells pooled. A participation ratio is 1 where all atoms share a mode's energy equally.", "known_error": "They weren't checked against measurements. In four cells of various glasses, VASP's wavenumbers agreed within about 5 cm⁻¹ (root mean square). So small a cell describes the lowest band poorly, and overstates a localised mode's participation ratio.", "columns": ["per cent of the modes", "their mean diffusivity in mm²/s", "per cent of the conductivity at 300 K", "their mean participation ratio at Γ", "per cent of the infrared intensity at Γ, by the Born charges of every cell"], "by_wavenumber_per_cm": {"0 to 100": [5.0, 0.633, 11.1, 0.07, 0.6], "100 to 200": [10.9, 0.598, 22.0, 0.31, 1.3], "200 to 300": [11.4, 0.596, 21.2, 0.46, 1.4], "300 to 400": [12.8, 0.532, 19.1, 0.47, 3.3], "400 to 500": [11.7, 0.43, 12.3, 0.45, 6.7], "500 to 600": [7.1, 0.334, 4.9, 0.39, 4.5], "600 to 700": [7.3, 0.258, 3.1, 0.32, 6.2], "700 to 800": [8.0, 0.206, 2.2, 0.28, 13.8], "800 to 900": [8.1, 0.209, 1.7, 0.23, 22.9], "900 to 1000": [7.3, 0.215, 1.2, 0.19, 19.7], "1000 to 1100": [5.7, 0.245, 0.8, 0.16, 10.7], "1100 to 1200": [3.5, 0.2, 0.3, 0.09, 6.5], "1200 to 1300": [1.0, 0.101, 0.0, 0.04, 1.8], "1300 to 1400": [0.2, 0.048, 0.0, 0.02, 0.6]}}, "dielectric_response": {"method": "Perturbation theory in r²SCAN+rVV10 by our DFT code, on a shifted 2×2×2 mesh, with the ions' part from the harmonic modes at Γ. One soft mode can dominate that part in a cell, so these are medians over every cell.", "known_error": "These weren't themselves checked against measurements. In 356 oxide cells both constants were a median 2% above those of a method in VASP, whose static constant erred by about 25% against measured oxides. That one was 1.6 to 1.8 times too high for five of nine films with much La or Zr, and only 0.4 to 0.6 of the four highest measured constants, those of Nb₂O₅, SrTa₂O₆, LaLuO₃ and a bismuth borate.", "electronic_dielectric_constant": 3.44, "static_dielectric_constant": 8.95, "mean_born_charges_e": {"N": -2.31, "O": -1.96, "Si": 3.1, "Sr": 2.52}}, "run_times": ["r²SCAN+rVV10 relaxation, perturbation theory with a field and Allen–Feldman sums in our DFT code, 6 runs (97 to 100 atoms): 334 to 468 s each on 16 vCPUs (AMD EPYC)."]}